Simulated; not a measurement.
{"formula": "Cu", "space_group": "Fm-3m", "property": "relaxed structure and ground state", "method": {"name": "vdW-DF3-opt2", "program": "VASP 6.6.1", "in_general": "The crystal is relaxed with density functional theory in VASP, a plane-wave PAW code, using vdW-DF3-opt2, a nonlocal van der Waals functional, with spin. DFT starts from a learned potential's guess (PET-MAD or PET-OMat) where that lies near the starting structure, and from the starting structure too where the guess goes far. A few collinear magnetic orders are tried wherever a moment survives, and the relaxation keeps the starting symmetry unless such an order lowers it. All this is at 0 K, for perfectly ordered crystals, without zero-point energy, spin–orbit coupling or a Hubbard U. VASP gives the energies, forces and stresses, and our own optimiser moves the atoms and the cell, with the stress corrected for the finite cutoff."}, "structure": {"cell": {"a": 3.602}, "sites": [["Cu", "4a", 0, 0, 0]], "relaxed_in": "vdW-DF3-opt2", "starting_structure": "a measured one from the Crystallography Open Database", "before_relaxation": {"space_group": "Fm-3m", "cell": {"a": 3.613}, "sites": [["Cu", "4a", 0, 0, 0]]}}, "values": {"volume_Å3_per_atom": 11.68, "density_g_per_cm3": 9.03, "formation_energy_eV_per_atom": 0.0, "band_gap_eV": 0.0, "magnetic_order": "none"}, "measured": ["Measured at 293 K: a = 3.613 Å (Suh et al., Journal of Materials Science, 1988; COD 9013014). The relaxed volume is 0.9% smaller."], "notes_on_the_results": {"notes": ["Relaxed Cu: space group Fm-3m, 1 atom in the primitive cell, 11.68 Å³ per atom, 9.03 g/cm³", "Neighbours: Cu has 12 Cu at 2.55 Å [cuboctahedron].", "Formation energy: 0.000 eV per atom, from fcc Cu (space group Fm-3m).", "Magnetism: no moments. No lower state came from starting with parallel spins.", "Band gap (vdW-DF3-opt2): none, so it is a metal. The density of states at the Fermi level, averaged over about 0.1 eV, is 0.30 per eV per atom."]}, "run_times": {"this_calculation": ["VASP, vdW-DF3-opt2 single point, 3 runs (1 atom, light settings): from 8 s (15×15×15 k-mesh) to 10 s (7×7×7 k-mesh, spin-polarised) on 16 vCPUs, summing to 27 s.", "The learned potential PET-OMat, finite-difference Hessian to precondition DFT's relaxation, 2 runs (1 atom): 10 s each on 4 vCPUs (AMD EPYC).", "VASP, vdW-DF3-opt2 relaxation, 2 runs (1 atom, 3 steps): 34 s (21×21×21 k-mesh) and 53 s (16×16×16 k-mesh) on 16 vCPUs (AMD EPYC).", "VASP, vdW-DF3-opt2 single point with band energies (1 atom, 15×15×15 k-mesh, bands at 298 k-points): 16 s on 16 vCPUs (AMD EPYC).", "Together these used 36 vCPU-minutes."]}}